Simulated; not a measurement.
{"formula": "LiCrF4", "space_group": "I4_1md", "property": "band gap", "method": {"name": "HSE06, without phonons or spin–orbit coupling", "program": "dft", "known_error": "In our tests on 44 magnetic insulators of 3d metals, HSE06 missed the measured gap, mostly an edge of absorption, by 0.7 eV on average, and was usually too wide."}, "notes": ["The least direct gap is taken within one spin.", "HSE06's band edges were sought on its k-mesh, at points where the ground state's bands lie at or near their edges, and where its own levels pointed to a narrower gap. So a place that symmetry doesn't fix is usually taken from those bands, and is only rough.", "Excitations within a partly filled d shell can absorb light far below this gap.", "Coordinates of k are in the reciprocal axes of the conventional cell.", "The remaining notes are on the crystal's structure and ground state.", "r²SCAN+U can choose the wrong magnetic order, or give one to a crystal that really has none."], "caution": "The crystal's structure or ground state is in some doubt; see the notes after the results.", "structure": {"cell": {"a": 6.449, "c": 6.013}, "sites": [["Li", "4a", 0, 0, 0], ["Cr", "4a", 0, 0, 0.4756], ["F", "8b", 0, 0.1984, 0.2517], ["F", "8b", 0, 0.1992, 0.7245]], "relaxed_in": "r²SCAN+U (U = 1 eV on Cr)", "starting_structure": "a calculated one from the Alexandria database"}, "values": {"band_gap_eV": 5.23, "gap_type": "indirect", "valence_top_at": "near k = (0.5, 0, 0)", "conduction_bottom_at": "Γ", "least_direct_gap_eV": 5.29, "least_direct_gap_at": "near k = (0, 0, 0.47)", "sizes_of_the_largest_moments_within_atomic_spheres_μB": {"Cr": 2.39}}, "ground_state": {"method": "r²SCAN+U", "program": "dft", "energy_above_hull_meV_per_atom": 0, "band_gap_eV": 3.46, "magnetic_order": "ferromagnetic", "kind_of_order_is_decided_in_this_method": false}, "notes_on_the_results": {"notes": ["Both edges belong to the majority spin.", "The remaining notes are on the crystal's structure and ground state.", "The magnetic order is undecided, since the lowest states are too close to rank with confidence.", "The gap depends on the order: in r²SCAN+U and on the same k-points, another state, with opposed spins and no net moment, has a gap that is 0.11 eV wider."]}, "run_times": {"this_property": ["HSE06 single point with band energies (12 atoms, 45 k-points, bands at 11 k-points, spin-polarised): 17 s on 16 vCPUs (AMD EPYC)."]}}